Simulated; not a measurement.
{"formula": "Rb2Li2ThS4", "space_group": "C2/m", "property": "refractive index and optical absorption", "method": {"name": "r²SCAN+rVV10 by independent particles, moved to HSE06's gap, without excitons, local fields, phonons or spin–orbit coupling", "program": "dft", "known_error": "In our tests on 54 crystals with direct gaps over 1.2 eV, it missed the refractive index measured below the gap by 3% on average, while Abbe numbers were about a quarter too high, and absorption near the edge was often only half the measured."}, "notes": ["The onsets share the error of HSE06's gap. In our tests on 150 semiconductors to which it gave 1 to 4 eV, HSE06 missed the measured gap by 0.3 eV on average, and was up to about 1 eV too narrow in ionic ones.", "Coordinates of k are in the reciprocal axes of the conventional cell.", "The remaining notes are on the crystal's structure and ground state.", "The gap in r²SCAN+rVV10 is typically 20 to 30% too narrow, by our tests."], "structure": {"cell": {"a": 15.078, "b": 4.173, "c": 7.663, "beta": 109.94}, "sites": [["Rb", "4i", 0.1393, 0, 0.5639], ["Li", "4i", 0.3166, 0, 0.0122], ["Th", "2a", 0, 0, 0], ["S", "4i", 0.1953, 0, 0.1599], ["S", "4i", 0.4808, 0, 0.23]], "relaxed_in": "r²SCAN+rVV10", "starting_structure": "a calculated one from the Alexandria database"}, "values": {"refractive_index_at_long_wavelengths": 2.08, "electronic_permittivity": 4.33, "refractive_index_at_589_nm": 2.16, "refractive_index_at_589_nm_by_polarisation": {"at 7° from c": 2.11, "nearly perpendicular to the bc plane": 2.18, "along b": 2.2}, "birefringence_at_long_wavelengths": 0.079, "birefringence_at_589_nm": 0.096, "abbe_number": 17, "onset_of_direct_absorption_at_1_per_μm_eV": 3.82, "onset_above_band_gap_eV": 0.39, "onset_of_direct_absorption_at_10_per_μm_eV": 4.2, "direct_absorption_at_589_nm_per_μm": 0, "efficiency_of_an_ideal_solar_cell_0.5_μm_thick_by_direct_absorption_percent": 0.4}, "ground_state": {"method": "r²SCAN+rVV10", "program": "dft", "energy_above_hull_meV_per_atom": 0, "magnetic_order": "none"}, "notes_on_the_results": {"notes": ["Every transition is moved up by 0.48 eV, which makes the least direct gap 3.48 eV, as in HSE06. The band gap in HSE06 is 3.43 eV, and without phonons nothing is absorbed between the two.", "The transition across r²SCAN+rVV10's least direct gap, at the zone-boundary point k = (1, 0, 0), is forbidden or nearly so: its Kane energy 2|p|²/m is under 0.01 eV. The first transition at that point whose mean Kane energy is 1 eV or more lies 0.71 eV higher.", "Direct absorption that is under 1 per μm, but can still matter in a thick piece, begins at the least direct gap of 3.48 eV.", "Some polarisation reaches 1 per μm at 3.78 eV, and at 4.37 eV all of them do, a spread of 0.59 eV. The first polarisation lies at 4° from c and the last nearly perpendicular to the bc plane, 89° apart.", "Up to 10 eV, the mean ε₂, smoothed by 0.1 eV, has peaks of 6.6 at 5.6 eV, 5.1 at 6.9 eV and 6.1 at 7.8 eV."]}, "run_times": {"this_property": ["HSE06 single point with band energies (9 atoms, 48 k-points, bands at 4 k-points): 18 s on 16 vCPUs (Intel Xeon).", "r²SCAN+rVV10 single point with independent-particle optics (9 atoms, 80 k-points, 84 bands, k·p interpolation between the k-points): 66 s on 4 vCPUs (Intel Xeon).", "r²SCAN+rVV10 single point with independent-particle optics (9 atoms, 80 k-points, 1 k-point for the optics, 31 empty bands): 36 s on 4 vCPUs (Intel Xeon).", "Together these used 12 vCPU-minutes."]}}